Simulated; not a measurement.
{"formula": "Na2Ti4O9", "space_group": "C2/m", "property": "large polarons", "method": {"name": "r²SCAN, by Fröhlich's model and Feynman's solution of it, from the band masses, the Born charges and the vibrations at Γ", "program": "dft", "known_error": "In our tests on six simple semiconductors and halides, the electrons' coupling lay within 20% of the value that follows from measurements in five (listed by Devreese, arXiv:cond-mat/0004497) and was half of it in CuCl (whose measured phonon we took from memory), and holes, edges of d or f bands and compounds of Pb, Bi or Po weren't tested."}, "notes": ["Masses are in electron masses, at the polar phonons' energy from each band edge, and α is the Fröhlich coupling. The model leaves out short-range forces, which can trap a carrier whatever its α.", "Here k is in the reciprocal vectors of the cell that is given.", "The remaining notes are on the crystal's structure and ground state.", "In a wide-gap oxide of Ti, V, Nb, Ta, Mo or W, the gap in r²SCAN is typically 0 to 15% below the measured edge of absorption, by our tests."], "caution": "Some of these results are doubtful; see the notes after them.", "values": {"electron_frohlich_coupling": null, "electron_polaron_binding_meV": null, "electron_polaron_mass_m_e": null, "hole_frohlich_coupling": null, "hole_polaron_binding_meV": null, "hole_polaron_mass_m_e": null, "mean_longitudinal_polar_phonon_meV": null}, "structure": {"cell": {"a": 17.257, "b": 3.709, "c": 12.065, "beta": 107.21}, "sites": [["Na", "4i", 0.0201, 0, 0.3551], ["Na", "4i", 0.0794, 0, 0.1096], ["Ti", "4i", 0.2546, 0, 0.8347], ["Ti", "4i", 0.3012, 0, 0.6048], ["Ti", "4i", 0.3472, 0, 0.3776], ["Ti", "4i", 0.3896, 0, 0.1371], ["O", "4i", 0.1428, 0, 0.8541], ["O", "4i", 0.186, 0, 0.6381], ["O", "4i", 0.2293, 0, 0.4221], ["O", "4i", 0.2705, 0, 0.2033], ["O", "4i", 0.3244, 0, 0.9729], ["O", "4i", 0.3427, 0, 0.7588], ["O", "4i", 0.3886, 0, 0.5429], ["O", "4i", 0.4307, 0, 0.3218], ["O", "4i", 0.4843, 0, 0.1215]], "relaxed_in": "r²SCAN", "starting_structure": "a calculated one from the Materials Cloud three-dimensional crystals database, as copied in the data set Massive Atomic Diversity"}, "ground_state": {"method": "r²SCAN", "program": "dft", "energy_above_hull_meV_per_atom": 28, "magnetic_order": "none"}, "notes_on_the_results": {"notes": ["A vibration at Γ is too near zero to tell whether the crystal would distort. It lies at 21i cm⁻¹, and its kinetic energy is 59% Na, 28% O and 13% Ti.", "ε∞ is 4.19. What follows is for the undistorted crystal, and leaves out any vibration that stays imaginary with the long wave's own field. By the others, 1/ε∞ − 1/ε₀, as a mean over directions, is 0.194. The longitudinal polar modes that screen most lie between 25 and 114 meV. One mean stands for them only roughly. Of all this, only ε∞ counts as a value.", "Electrons, at the zone-boundary point k = (1, 0, 0): the conductivity mass is 2.5, and α uses ⟨√m⟩² = 6.2. Summed over the polar modes, α is 7.75, and with a mean phonon of 63 meV the length √(ħ/2mω) is 3.1 Å. The polaron is bound by 585 meV, and its mass is 1200. With the band's anisotropy, the coupling is taken to add to the polaron's mass as α = 13.36 would in a round band. By direction and band, the masses run from about 0.92 to 61 or more, so one mass stands for them only roughly. The polaron's binding and mass are unsure, since so strongly coupled a carrier may well trap itself and hop, which a large polaron's model doesn't describe. None of these numbers for the electrons counts as a value, since the crystal may distort.", "Holes, at a point near k = (0.42, 0.14, −0.28): the conductivity mass is 3.5, and α uses ⟨√m⟩² = 19. Summed over the polar modes, α is 12.68, and with a mean phonon of 66 meV the length √(ħ/2mω) is 1.8 Å. The polaron is bound by 1320 meV, and its mass is 110. With the band's anisotropy, the coupling is taken to add to the polaron's mass as α = 8.01 would in a round band. By direction and band, the masses run from about 10 to 61 or more, so one mass stands for them only roughly. The polaron's binding and mass are unsure, since so strongly coupled a carrier may well trap itself and hop, which a large polaron's model doesn't describe. None of these numbers for the holes counts as a value, since the crystal may distort, and since in some directions their band turns back short of the energy at which its mass is fitted, which can make the conductivity mass several times too light, and since in r²SCAN another valley at a point near k = (1, 0.38, 0), or a flat stretch of the band, lies within 0.05 eV of their edge, and the model leaves that out."]}, "run_times": {"this_property": ["r²SCAN DFPT Γ-point phonons, permittivity and Born charges with their ground state (30 atoms, 36 k-points, further k-points of its own for the field's response): 82 s on 16 vCPUs (Intel Xeon).", "r²SCAN DFPT Γ-point phonons with their ground state (30 atoms, 120 k-points): 4.9 min on 16 vCPUs (Intel Xeon).", "r²SCAN single point with band energies, 4 runs (30 atoms, 36 k-points): from 10 s (bands at 15 k-points) to 2.1 min (bands at 393 k-points) on 16 vCPUs, summing to 2.8 min.", "r²SCAN single point with band energies (30 atoms, 36 k-points, bands at 1 k-point): 24 s on 4 vCPUs (Intel Xeon).", "Together these used 2.4 vCPU-hours."]}}